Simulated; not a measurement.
{"formula": "BaCrS3", "space_group": "P6_3/mmc", "property": "relaxed structure and formation energy", "method": {"name": "r²SCAN", "program": "dft", "known_error": "On magnetic metals in our tests, it missed measured formation enthalpies by 0.08 eV per atom and volumes by 2% on average. Its competing phases and elements may have used any of our builds. Put on one zero, their energies agreed within 0.13 meV per atom in nine of ten, but about one magnetic run in fifty ended in another state."}, "notes": ["A learned potential took the relaxation's first steps, and DFT finished it. No distortion of lower symmetry was looked for, except any that an order of spins or orbitals brings, so the crystal may be unstable against one.", "The hull is built from a list of measured and predicted phases of these elements, in the same method. Most of those were relaxed by a learned potential and then loosely by DFT, which in a few left the potential's cell as it was.", "In our tests the cohesive energies of 22 transition metals missed by 0.4 eV per atom on average, and a compound carries its elements' errors in proportion.", "The states at the Fermi level are averaged over about 0.1 eV.", "The formation energy is relative to bcc Ba, antiferromagnetic bcc Cr and orthorhombic S₈.", "Without a U, r²SCAN can turn an insulating sulfide or selenide with moments into a metal, as r²SCAN did GaV₄S₈ in our tests, though most such metals had no gap in HSE06 either.", "r²SCAN can give a metal moments that are too large, or that the real one lacks, and can choose the wrong order."], "values": {"formation_energy_eV_per_atom": -1.443, "energy_above_hull_meV_per_atom": 93, "cohesive_energy_eV_per_atom": 4.32, "band_gap_eV": 0.0, "states_at_fermi_level_per_eV_per_atom": 0.83, "unenhanced_sommerfeld_coefficient_mJ_per_K2_per_mol_of_atoms": 1.95, "density_g_per_cm3": 4.29, "volume_Å3_per_atom": 22.12, "magnetic_order": "antiferromagnetic", "kind_of_order_is_decided_in_this_method": true, "net_moment_μB_per_formula_unit": 0.0, "dimensions_of_bonding": 3, "is_polar": false, "nearest_neighbours_Å": {"Cr–S": 2.36, "Ba–S": 3.36}, "neighbours": {"Ba": "12 S (6 at 3.36 and 6 at 3.46 Å) [BaS₁₂ anticuboctahedron]", "Cr": "6 S at 2.36 Å and 2 Cr at 2.83 Å [CrS₆ octahedron]", "S": "2 Cr at 2.36 Å (74° apart) and 4 Ba (2 at 3.36 and 2 at 3.46 Å)"}, "lowest_mixture_of_other_formulas": [{"formula": "BaCr2S4", "space_group": "Pmmn", "share_of_atoms": 0.7, "formation_energy_eV_per_atom": -1.477, "structure_is_by_analogy": true}, {"formula": "BaS2", "space_group": "C2/c", "share_of_atoms": 0.3, "formation_energy_eV_per_atom": -1.672, "structure_is_from": "the Materials Project"}], "energy_above_that_mixture_meV_per_atom": 93}, "structure": {"cell": {"a": 6.716, "c": 5.662}, "sites": [["Ba", "2c", "1/3", "2/3", 0.25], ["Cr", "2a", 0, 0, 0], ["S", "6h", 0.8373, 0.6746, 0.25]], "relaxed_in": "r²SCAN", "before_relaxation": {"source": "a guess, made by putting other elements into another crystal's structure, and relaxing or resizing it with learned potentials", "space_group": "P6_3/mmc", "cell": {"a": 6.659, "c": 5.66}, "sites": [["Ba", "2c", "1/3", "2/3", 0.25], ["Cr", "2a", 0, 0, 0], ["S", "6h", 0.836, 0.672, 0.25]]}}, "notes_on_the_results": {"notes": ["Through its 12 S, Ba shares faces with 8 Ba and 6 Cr, and corners with 6 Ba and 6 Cr. Through its 6 S, Cr shares faces with 6 Ba and 2 Cr, and corners with 6 Ba.", "Another structure of this formula, one built by analogy with a form of BaVS₃, in space group C222_1, lies 1 meV per atom below the crystal, which counts as a tie, and has nearly the same volume.", "The relaxed crystal is itself among the listed phases, one built by analogy.", "In its magnetic order, a distortion strains the crystal by up to 1.6% and shifts atoms by up to 0.05 Å, which is averaged out in the structure that is given. Before that averaging, Cr has 6 S (3 at 2.34, 2 at 2.38 and 1 at 2.39 Å)."]}, "run_times": {"relaxation_and_ground_state": ["The learned potential PET-OMat, first guess at the structure, which DFT may not use (10 atoms): 8 s on 4 vCPUs (AMD EPYC).", "r²SCAN single point, 10 runs (10 atoms): from 10 s to 25 s (both of those: 5×5×5 k-mesh, spin-polarised, light settings) on 4 vCPUs (AMD EPYC), summing to 2.7 min.", "r²SCAN single point, 11 runs (spin-polarised): from 11 s (20 atoms, 126 k-points, light settings) to 40 s (20 atoms, 384 k-points) on 16 vCPUs (AMD EPYC), summing to 3.5 min.", "r²SCAN relaxation, 8 runs (spin-polarised): from 14 s (10 atoms, 252 k-points, 6 steps) to 4.8 min (20 atoms, 96 k-points, 18 steps) on 16 vCPUs (AMD EPYC), summing to 11 min.", "r²SCAN single point with band energies (20 atoms, 384 k-points, bands at 108 k-points, spin-polarised): 93 s on 16 vCPUs (AMD EPYC).", "Together these used 4.4 vCPU-hours."]}}